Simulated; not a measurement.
{"formula": "YGa2BO6", "space_group": "C2/c", "property": "spin–orbit splittings at the band edges", "method": {"name": "r²SCAN with spin–orbit coupling", "program": "dft", "known_error": "In our tests on 11 semiconductors with no atom heavier than tellurium, r²SCAN's split-off energies were typically 5% under the measured ones (in Carrier and Wei, arXiv:cond-mat/0403409), while its gaps are usually too narrow, and its spin splittings have had only one test against measurement (Sakano et al., arXiv:1205.3005)."}, "notes": ["The bands, and so the gap, were made self-consistent with spin–orbit coupling, with no atom moved.", "The crystal has an inversion, which with time reversal keeps every level twofold, so no band's spins are split.", "Coordinates of k are in the reciprocal axes of the conventional cell.", "The remaining notes are on the crystal's structure and ground state.", "The gap in r²SCAN is typically 20 to 30% too narrow, by our tests."], "values": {"r²SCAN_gap_without_the_coupling_eV": 4.19, "r²SCAN_gap_with_the_coupling_eV": 4.19, "valence_top_at": "near k = (1, 0.02, 0)", "conduction_bottom_at": "Γ", "valence_spin_splitting_meV": 0, "valence_spin_splitting_coefficient_α_eV_Å": 0, "conduction_spin_splitting_meV": 0, "conduction_spin_splitting_coefficient_α_eV_Å": 0}, "structure": {"cell": {"a": 10.333, "b": 8.498, "c": 5.88, "beta": 117.74}, "sites": [["Y", "4e", 0, 0.1737, 0.25], ["Ga", "8f", 0.1984, 0.433, 0.1473], ["B", "4e", 0, 0.8221, 0.25], ["O", "8f", 0.0859, 0.2636, 0.9843], ["O", "8f", 0.0994, 0.0755, 0.6931], ["O", "8f", 0.1631, 0.4021, 0.4277]], "relaxed_in": "r²SCAN", "starting_structure": "a calculated one from the Alexandria database"}, "ground_state": {"method": "r²SCAN", "program": "dft", "energy_above_hull_meV_per_atom": 83, "magnetic_order": "none"}, "notes_on_the_results": {"notes": ["Without the coupling, neither edge is a threefold level that lies clear of the other bands, so no split-off energy is given."]}, "run_times": {"this_property": ["r²SCAN+SOC single point with band energies (20 atoms, 45 k-points, with a search for the band edges over many further k-points): 19 s on 16 vCPUs (AMD EPYC)."]}}